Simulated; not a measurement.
{"formula": "Ni5RuPt6", "space_group": "Immm", "property": "plasma frequency and Fermi velocity", "method": {"name": "r²SCAN", "program": "The DFT code and BoltzTraP2 26.3.1", "known_error": "In our tests on 28 metals, its plasma frequencies missed the measured ones by 13% in the median and were mostly too high, most of all in the magnets Fe and FeSn, at 1.7 and 2.6 times the measured."}, "notes": ["BoltzTraP2 interpolated the bands from 4246 irreducible k-points. The sums over the Fermi surface are at 300 K, without spin–orbit coupling. The plasma frequency is Drude's, unscreened. All electrons are taken to have one mean free path λ, which isn't calculated. Correlations that make electrons heavier are left out.", "These are the figures of the magnetic order that is given, and can change much with that order.", "The remaining notes are on the crystal's structure and ground state.", "The magnetic orders were compared without spin–orbit coupling, which is strong on Ru, and can change which is lowest.", "r²SCAN can give a metal moments that are too large, or that the real one lacks, and can choose the wrong order."], "structure": {"cell": {"a": 3.825, "b": 7.307, "c": 11.513}, "sites": [["Ni", "2a", 0, 0, 0], ["Ni", "4i", 0, 0, 0.3383], ["Ni", "4j", 0.5, 0, 0.1682], ["Ru", "2d", 0.5, 0, 0.5], ["Pt", "4h", 0, 0.2578, 0.5], ["Pt", "8l", 0, 0.2448, 0.1681]], "relaxed_in": "r²SCAN", "starting_structure": "a calculated one from the Alexandria database"}, "values": {"plasma_frequency_eV": 4.43, "rms_fermi_velocity_1e5_m_per_s": 3.31, "resistivity_times_mean_free_path_1e-16_ohm_m2": 9.61, "lowest_plasma_frequency_eV": 4.25, "highest_plasma_frequency_eV": 4.67, "resistivity_times_mean_free_path_along_best_axis_1e-16_ohm_m2": 9.05, "resistivity_times_mean_free_path_along_worst_axis_1e-16_ohm_m2": 10.9, "spin_polarisation_of_current_percent": 15}, "ground_state": {"method": "r²SCAN", "program": "dft", "energy_above_hull_meV_per_atom": 31, "magnetic_order": "ferromagnetic"}, "notes_on_the_results": {"notes": ["The plasma frequency is 4.67 eV along a, 4.35 along b and 4.25 along c, with a root mean square of 4.43.", "The resistivity times λ is 9.05 × 10⁻¹⁶ Ω m² along a, 9.12 along b and 10.9 along c, with a harmonic mean of 9.61.", "The mean plasma frequency is 3.36 eV for the majority spin and 2.88 eV for the minority spin, which add in squares. In these sums the two spins have 0.29 and 0.63 states per eV and atom, with root-mean-square velocities of 4.47 and 2.60 × 10⁵ m/s. With one relaxation time, the current's spin polarisation is 15%, in favour of the majority spin."]}, "run_times": {"this_property": ["r²SCAN single point with band energies, 25 runs (12 atoms, 540 k-points, spin-polarised): from 22 s (bands at 78 k-points) to 93 s (bands at 354 k-points) on 16 vCPUs, summing to 22 min.", "BoltzTraP2, band interpolation and Boltzmann transport, 4 runs (12 atoms, 20 bands): from 10 s (78 irreducible k-points) to 36 s (1,513 irreducible k-points) on 4 vCPUs (AMD EPYC), summing to 78 s.", "BoltzTraP2, band interpolation and Boltzmann transport (12 atoms, 20 bands, 4,246 irreducible k-points): 84 s on 32 vCPUs (AMD EPYC).", "Together these used 6.6 vCPU-hours."]}}